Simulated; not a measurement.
{"formula": "Rb2CuVBr6", "space_group": "P-3m1", "property": "magnetic ground state among collinear orders", "method": {"name": "r²SCAN+U+rVV10 (U = 1 eV on V)", "program": "dft", "known_error": "On oxides and halides with a U in our tests, it told rightly whether a magnet has a net moment or is an antiferromagnet in 158 of 184, missed measured ordered moments by 0.3 μB on average, and gave an order to 10 of 11 that really have none. Its competing phases and elements may have used any of our builds. Put on one zero, their energies agreed within 0.13 meV per atom in nine of ten, but about one magnetic run in fifty ended in another state."}, "notes": ["The moments are spins alone, and a site's is that within a sphere whose radius is about 0.4 of its atom's shortest bond.", "The polarisation is averaged over about 0.1 eV.", "r²SCAN binds monovalent Cu in halides too weakly against divalent Cu and the metal, by 0.3 to 0.5 eV for each Cu atom in our tests against measurement. So it makes the real CuCl, CuBr and CuI unstable, and halides with less Cu too stable."], "caution": "Some of these results are doubtful; see the notes after them.", "values": {"magnetic_order": "ferromagnetic", "kind_of_order_is_decided_in_this_method": false, "net_moment_μB_per_formula_unit": 2.0, "magnetisation_T": 0.082, "site_moments_μB": {"Cu": -0.1, "V": 1.92}, "spin_polarisation_at_fermi_level_percent": 97, "whole_band_gap_of_the_insulating_spin_eV": 1.64, "list_of_orders": [{"order": "parallel spins", "energy_meV_per_magnetic_atom": 0}, {"order": "spins opposed in none of the V–V pairs at 6.08 Å and 2/3 at 7.36 Å", "energy_meV_per_magnetic_atom": 0.1}, {"order": "spins opposed in all of the V–V pairs at 6.08 Å and 2/3 at 7.36 Å", "energy_meV_per_magnetic_atom": 4.0}, {"order": "spins opposed in all of the V–V pairs at 6.08 Å and none at 7.36 Å", "energy_meV_per_magnetic_atom": 4.7}]}, "structure": {"cell": {"a": 7.356, "c": 6.083}, "sites": [["Rb", "2d", "1/3", "2/3", 0.2493], ["Cu", "1a", 0, 0, 0], ["V", "1b", 0, 0, 0.5], ["Br", "6i", 0.1653, 0.8347, 0.7404]], "relaxed_in": "r²SCAN+U+rVV10 (U = 1 eV on V)", "starting_structure": "a calculated one, made by putting other elements into a structure from the Materials Project or the Crystallography Open Database and relaxing it with the learned potential PET-OMat"}, "ground_state": {"method": "r²SCAN+U+rVV10", "program": "dft", "energy_above_hull_meV_per_atom": 7}, "notes_on_the_results": {"notes": ["By their coarse meshes of k-points, the list's energies can be several meV off.", "The magnetic order is undecided, since the lowest states are too close to rank with confidence. One of them has opposed spins and no net moment, and the values are for another.", "This is the lowest state found from 11 collinear starts. The list's distances and energies, per V, are from rougher runs with fewer k-points, on the structure relaxed from parallel spins. With the full k-points, and relaxed only where that promised a gain, the best other state lies within 0.1 meV per V of it. The list leaves out the state without moments, which lies at +1956.", "The V ions lie on a symmetry axis and, by a rough count from the net moment, may have their d level partly filled. Uniform strains that split it led to no clearly lower state, but no run started from a Jahn–Teller distortion that alternates from ion to ion. So r²SCAN+U+rVV10 could have missed a gap that needs such a distortion, or an order of the orbitals or charges.", "The electrons with a U may settle in several states, and this is the lowest that a search found in this cell. A run that starts from free atoms' orbitals, with high parallel spins, ends instead in another metallic state. That lies 6 meV per atom above the lowest state that a search of the orbitals finds, with both on a starting guess that a learned potential had relaxed and DFT hadn't.", "It is a half-metal, with its gap in the minority spin.", "The crystal comes out as a metal with its U, which suits insulators: a U favours moments, and an order of charges or orbitals that would open a gap can be missed."]}}